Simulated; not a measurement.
{"material": "amorphous SiO₂/largely crystalline HfO₂ with an oxide layer of 50% Gd and 50% Nb", "family": "dipole layers between amorphous silica and largely crystalline hafnia", "design": {"dopant": "Nb", "codopant": "Gd", "share": 50}, "added_cations_1e14_per_cm2": {"Gd": 3.63, "Nb": 3.63}, "method": "Learned potentials made this structure. NEP89 quenched the two films, and PET-MAD relaxed them, and then, with every mass set to 25 u, melted the middle of the stack at 5000 K, held it at 3200 K for 4.5 ps, cooled it to 1400 K in 9 ps and then to 100 K, and relaxed it. r²SCAN in VASP at 420 eV (PAW, Γ point, dipole correction) then relaxed it for up to 12 steps, towards 0.12 eV/Å. Atoms tagged 0 stayed where the potentials put them, and those tagged 2 moved as one body. A threshold shift is the vacuum step of a blank, which is the same stack with a layer of HfO₂, less this stack's. The learned potential is poor for open 4f shells, so it melted Y in place of Gd, and only the DFT relaxation tells the two apart. There Gd is trivalent, with its 4f electrons held in the core, so their levels are left out of the gap. Our DFT code has no PAW file of Eu, Gd or Yb with 4f in the core, so VASP calculated these cells. The undoped ones are our DFT code's.", "check_against_measurements": "This method missed its check: for six elements, differences between mean shifts were 0.32 V off, where 0.25 was allowed and predicting no change gives 0.44. That supports a large change's direction, and not its size. The other quantities are unchecked. Measured with Gd alone, in other stacks: about −0.35 V from a cap of unknown dose, though +0.11 V without the gate's silicon overlayer (Caraveo-Frescas et al., Applied Physics Letters, 2012). No measured shift was compared for Nb.", "limits": "There is no silicon channel, gate metal or fixed charge, and the layer was put at the interface by hand. The potentials have no explicit long-range electrostatics. PET-MAD's energies favour large dipoles more than r²SCAN's do, so it probably exaggerates differences between layers. The slab's free faces can set its gap. The melt's height is fixed by an assumed volume for each oxide, which the added thickness mostly repeats.", "note": "This is one small glass. Its step scatters from glass to glass by 0.6 to 1.2 V, depending on the layer, so only the mean of many is a prediction. A state's shares are of its weight inside VASP's PAW spheres, and another division would give other shares.", "zero_of_the_shifts": "The blank only adds HfO₂ to HfO₂, which should shift nothing, yet its vacuum step lies 0.26 ± 0.05 V from that of the stack with no layer, for an unknown cause. So the zero of these shifts is unsure by about that much, and those from the blank were mostly more negative than the measured ones. This layer's mean shift is negative from the blank and positive from the stack with no layer, so the calculation doesn't show which way it moves a threshold.", "threshold_shift_of_all_cells_V": {"mean": -0.213, "standard_error": 0.074, "cells": 127, "mean_from_the_stack_with_no_layer": 0.05}, "r2SCAN": {"vacuum_step_hafnia_less_silica_eV": -1.23, "slab_gap_eV": 3.398, "highest_filled_state_shares": {"O": 0.91, "Si": 0.01, "Hf": 0.03, "Gd": 0.04, "Nb": 0.02}, "lowest_empty_state_shares": {"O": 0.15, "Si": 0.0, "Hf": 0.04, "Gd": 0.03, "Nb": 0.79}, "threshold_shift_V": -0.263, "largest_force_left_eV_per_angstrom": 0.293, "dopants": {"Gd": {"effective_coordination_number": 5.09, "oxygen_bond_angstrom": 2.252, "share_of_its_oxygens_on_Si": 0.2, "share_of_its_oxygens_on_Hf": 0.6}, "Nb": {"effective_coordination_number": 4.57, "oxygen_bond_angstrom": 1.928, "share_of_its_oxygens_on_Si": 0.18, "share_of_its_oxygens_on_Hf": 0.41}}, "Si_O_Si_bridges": 45, "oxygens_on_one_Si": 6, "O_O_bonds": 0}, "HSE06_on_that_structure": {"slab_gap_eV": 4.423}, "structure_from_the_learned_potentials": {"cell_angstrom": [10.5, 10.5, 29.0], "elements": "O Si Si O O Si Si O O Si O O Si O O O O O Si O O O O O O O O O Si O O Si O O O Si Si O O O Si O O O Si O O Si O O Si Si Si O Si O O O O Si O O Si Si Si O Si Si O O O O Hf Hf O Hf Hf O O O Hf Hf O O O O O O O O O O Hf O O O Hf Hf Hf O O O O O O Hf O Hf O O O O O O O O O Hf Hf Hf O O O Hf O O O Hf O O Hf Hf Hf O O Hf O O Hf O O Hf O Hf O Gd O Nb Gd Gd Nb O O O O O Nb O Nb Gd O O O O O O O O", "tags": "100010111110100100110000101010101110111100001000010111000110101000100110121112112212122212122221121221112221121211222221211111121211212222111122111111111111111111111111", "positions_angstrom": [[10.235, 0.01, 9.886], [2.773, 7.508, 5.886], [5.548, 6.995, 6.69], [3.584, 1.217, 7.632], [2.431, 2.352, 9.703], [3.217, 6.475, 8.397], [10.325, 5.046, 10.399], [1.483, 0.874, 14.757], [3.592, 0.108, 10.296], [4.207, 10.178, 11.764], [8.302, 2.5, 9.01], [2.497, 7.604, 7.486], [3.106, 0.826, 14.624], [8.548, 8.969, 5.728], [0.393, 4.509, 6.465], [0.024, 8.953, 12.04], [6.854, 7.806, 7.202], [10.115, 5.268, 8.828], [3.653, 1.38, 9.258], [4.099, 6.067, 12.491], [9.142, 8.653, 8.299], [6.147, 5.694, 5.929], [2.276, 0.732, 5.499], [8.913, 0.657, 7.266], [1.343, 4.574, 10.626], [10.33, 0.14, 5.121], [3.512, 0.254, 13.128], [8.212, 4.478, 7.172], [9.875, 10.332, 11.509], [4.796, 1.503, 5.349], [9.218, 4.015, 10.975], [2.027, 4.667, 6.419], [3.216, 6.876, 9.95], [8.29, 10.034, 11.662], [5.071, 2.125, 9.597], [0.05, 9.358, 8.719], [5.331, 3.72, 9.372], [4.224, 8.545, 11.806], [5.753, 0.114, 11.816], [1.881, 7.313, 12.026], [6.69, 4.342, 6.63], [7.545, 0.778, 5.005], [4.416, 7.71, 5.734], [2.776, 3.269, 6.009], [7.134, 0.477, 11.104], [5.593, 3.934, 7.772], [2.401, 5.958, 5.451], [9.656, 5.201, 7.281], [9.346, 6.672, 6.67], [7.508, 2.031, 11.455], [8.824, 0.057, 5.734], [2.668, 3.636, 10.682], [0.58, 7.736, 11.171], [0.84, 8.239, 9.634], [1.202, 10.078, 5.826], [2.55, 5.073, 7.907], [4.798, 6.534, 8.051], [10.09, 6.458, 11.147], [4.007, 4.391, 10.02], [6.364, 1.635, 5.762], [6.66, 4.187, 10.199], [6.475, 1.238, 7.344], [7.944, 3.202, 10.436], [3.366, 1.736, 6.116], [7.773, 1.135, 8.328], [0.888, 9.844, 7.417], [3.399, 7.162, 11.526], [8.456, 7.984, 6.994], [6.737, 3.186, 5.517], [2.923, 3.29, 12.209], [7.191, 0.199, 9.502], [1.851, 8.677, 5.233], [4.624, 3.146, 19.867], [4.602, 2.14, 23.569], [3.678, 10.399, 15.865], [8.082, 3.075, 19.913], [1.174, 8.459, 19.845], [2.851, 0.992, 23.993], [4.559, 9.75, 18.329], [6.785, 3.679, 16.25], [2.849, 10.058, 22.466], [6.354, 10.056, 22.464], [2.92, 4.551, 20.232], [4.601, 3.393, 21.987], [5.094, 7.356, 17.88], [6.354, 8.683, 23.934], [9.852, 8.682, 23.945], [8.112, 8.645, 21.982], [6.314, 10.094, 16.618], [2.849, 6.244, 23.994], [6.38, 9.789, 20.214], [4.602, 0.669, 22.178], [9.849, 4.802, 22.47], [8.101, 5.921, 22.174], [6.352, 0.991, 23.992], [2.868, 9.704, 20.332], [8.197, 8.382, 19.853], [4.601, 7.391, 23.566], [2.727, 5.488, 18.382], [1.093, 8.645, 21.982], [8.104, 3.395, 21.985], [6.35, 7.256, 20.184], [8.206, 9.68, 18.321], [6.273, 1.983, 20.08], [1.1, 0.672, 22.177], [2.848, 4.804, 22.472], [4.6, 5.918, 22.179], [1.079, 3.034, 19.893], [6.308, 4.549, 20.376], [6.353, 3.433, 23.94], [2.925, 2.029, 19.94], [8.103, 0.672, 22.174], [9.857, 9.758, 20.313], [1.0, 4.478, 18.509], [1.1, 3.394, 21.99], [2.847, 8.684, 23.934], [6.351, 6.243, 23.993], [8.103, 2.139, 23.568], [6.351, 4.805, 22.469], [6.443, 5.871, 18.764], [4.602, 8.643, 21.982], [9.32, 2.73, 14.707], [8.076, 1.709, 18.327], [6.422, 0.541, 18.526], [9.484, 5.214, 16.468], [9.828, 1.967, 20.139], [9.788, 4.516, 20.326], [8.103, 7.391, 23.565], [2.995, 4.535, 16.599], [9.847, 3.431, 23.944], [4.706, 3.499, 16.402], [9.883, 0.58, 18.539], [1.098, 7.392, 23.567], [2.898, 7.246, 19.55], [9.848, 6.239, 23.994], [9.852, 10.053, 22.468], [9.851, 0.988, 23.995], [1.099, 5.919, 22.178], [4.593, 8.424, 19.854], [8.074, 7.035, 18.207], [4.793, 4.616, 18.315], [9.764, 5.652, 18.537], [2.851, 3.434, 23.945], [1.1, 2.138, 23.572], [3.689, 2.343, 14.97], [2.774, 0.596, 18.258], [7.771, 5.337, 14.088], [1.302, 7.223, 15.816], [5.862, 6.331, 13.787], [2.927, 4.467, 13.955], [8.355, 4.218, 15.414], [10.324, 0.991, 12.54], [8.681, 10.261, 14.268], [8.01, 4.533, 18.52], [9.998, 7.232, 19.854], [1.092, 6.751, 17.67], [10.021, 0.957, 14.534], [4.895, 4.827, 14.81], [4.831, 8.791, 16.468], [8.347, 9.17, 16.084], [1.018, 9.661, 18.304], [0.97, 1.812, 18.23], [5.999, 7.95, 15.252], [4.793, 1.98, 17.919], [3.104, 7.889, 15.926], [9.733, 0.433, 16.442], [10.333, 8.226, 15.521], [1.358, 5.882, 14.604]]}, "structure_after_r2SCAN": {"cell_angstrom": [10.5, 10.5, 29.0], "elements": "O Si Si O O Si Si O O Si O O Si O O O O O Si O O O O O O O O O Si O O Si O O O Si Si O O O Si O O O Si O O Si O O Si Si Si O Si O O O O Si O O Si Si Si O Si Si O O O O Hf Hf O Hf Hf O O O Hf Hf O O O O O O O O O O Hf O O O Hf Hf Hf O O O O O O Hf O Hf O O O O O O O O O Hf Hf Hf O O O Hf O O O Hf O O Hf Hf Hf O O Hf O O Hf O O Hf O Hf O Gd O Nb Gd Gd Nb O O O O O Nb O Nb Gd O O O O O O O O", "tags": "100010111110100100110000101010101110111100001000010111000110101000100110121112112212122212122221121221112221121211222221211111121211212222111122111111111111111111111111", "positions_angstrom": [[10.264, 0.034, 9.839], [2.773, 7.508, 5.886], [5.548, 6.995, 6.69], [3.584, 1.217, 7.632], [2.412, 2.269, 9.644], [3.217, 6.475, 8.397], [10.35, 5.039, 10.397], [1.716, 1.026, 14.621], [3.67, 0.01, 10.199], [4.299, 10.076, 11.651], [8.287, 2.511, 9.003], [2.497, 7.604, 7.486], [3.308, 0.759, 14.456], [8.548, 8.969, 5.728], [0.393, 4.509, 6.465], [0.021, 8.964, 12.013], [6.854, 7.806, 7.202], [10.115, 5.268, 8.828], [3.671, 1.333, 9.239], [4.114, 5.972, 12.365], [9.142, 8.653, 8.299], [6.147, 5.694, 5.929], [2.276, 0.732, 5.499], [8.913, 0.657, 7.266], [1.341, 4.496, 10.621], [10.33, 0.14, 5.121], [3.546, 0.104, 12.974], [8.212, 4.478, 7.172], [9.943, 10.36, 11.458], [4.796, 1.503, 5.349], [9.192, 4.057, 10.965], [2.027, 4.667, 6.419], [3.155, 6.824, 9.942], [8.359, 10.066, 11.613], [5.076, 2.101, 9.6], [0.05, 9.358, 8.719], [5.312, 3.698, 9.361], [4.405, 8.444, 11.674], [5.809, 0.095, 11.782], [1.974, 7.465, 12.033], [6.69, 4.342, 6.63], [7.545, 0.778, 5.005], [4.416, 7.71, 5.734], [2.776, 3.269, 6.009], [7.182, 0.492, 11.092], [5.593, 3.934, 7.772], [2.401, 5.958, 5.451], [9.656, 5.201, 7.281], [9.346, 6.672, 6.67], [7.527, 2.047, 11.446], [8.824, 0.057, 5.734], [2.653, 3.545, 10.623], [0.639, 7.76, 11.175], [0.847, 8.242, 9.625], [1.202, 10.078, 5.826], [2.55, 5.073, 7.907], [4.798, 6.534, 8.051], [10.197, 6.444, 11.177], [3.966, 4.348, 9.963], [6.364, 1.635, 5.762], [6.628, 4.189, 10.211], [6.475, 1.238, 7.344], [7.938, 3.223, 10.422], [3.366, 1.736, 6.116], [7.773, 1.135, 8.328], [0.888, 9.844, 7.417], [3.444, 7.138, 11.488], [8.456, 7.984, 6.994], [6.737, 3.186, 5.517], [2.973, 3.091, 12.101], [7.207, 0.197, 9.494], [1.851, 8.677, 5.233], [4.964, 2.925, 19.492], [4.94, 1.892, 23.174], [3.833, 10.241, 15.641], [8.423, 2.852, 19.537], [1.518, 8.224, 19.449], [3.189, 0.743, 23.598], [4.901, 9.541, 17.999], [7.015, 4.148, 16.221], [3.187, 9.809, 22.071], [6.692, 9.808, 22.069], [3.219, 4.336, 19.889], [4.939, 3.145, 21.592], [5.429, 7.147, 17.486], [6.692, 8.435, 23.539], [10.19, 8.434, 23.55], [8.45, 8.397, 21.587], [6.565, 9.952, 16.249], [3.187, 5.996, 23.599], [6.714, 9.551, 19.853], [4.94, 0.42, 21.783], [10.187, 4.554, 22.075], [8.439, 5.673, 21.779], [6.69, 0.743, 23.597], [3.187, 9.47, 19.948], [8.489, 8.174, 19.485], [4.939, 7.142, 23.171], [3.056, 5.319, 18.098], [1.431, 8.396, 21.587], [8.442, 3.147, 21.59], [6.662, 6.996, 19.768], [8.48, 9.496, 17.965], [6.602, 1.751, 19.721], [1.438, 0.424, 21.782], [3.186, 4.556, 22.077], [4.938, 5.67, 21.784], [1.395, 2.843, 19.513], [6.687, 4.304, 19.957], [6.691, 3.184, 23.545], [3.265, 1.858, 19.536], [8.442, 0.423, 21.779], [10.169, 9.539, 19.937], [1.338, 4.299, 18.123], [1.438, 3.145, 21.595], [3.185, 8.436, 23.539], [6.689, 5.995, 23.598], [8.442, 1.89, 23.173], [6.689, 4.556, 22.074], [6.814, 5.609, 18.341], [4.94, 8.395, 21.587], [9.514, 2.774, 14.706], [8.39, 1.514, 17.965], [6.741, 0.344, 18.168], [9.95, 5.448, 16.157], [10.144, 1.758, 19.8], [10.181, 4.287, 19.982], [8.441, 7.142, 23.17], [3.332, 4.461, 16.245], [10.185, 3.182, 23.549], [5.041, 3.441, 16.102], [10.191, 0.365, 18.241], [1.436, 7.143, 23.172], [3.278, 7.021, 19.252], [10.186, 5.991, 23.6], [10.19, 9.804, 22.073], [10.189, 0.739, 23.6], [1.437, 5.671, 21.784], [4.946, 8.19, 19.496], [8.413, 6.835, 17.891], [5.047, 4.462, 18.028], [10.154, 5.519, 18.276], [3.189, 3.185, 23.55], [1.438, 1.889, 23.177], [4.067, 2.191, 14.766], [3.075, 0.394, 17.868], [8.122, 5.364, 13.844], [1.503, 7.06, 15.562], [6.118, 6.192, 13.361], [3.127, 4.342, 13.8], [8.677, 4.388, 15.292], [10.486, 1.05, 12.389], [8.792, 10.389, 14.076], [8.481, 4.337, 18.178], [10.304, 7.043, 19.584], [1.443, 6.689, 17.52], [10.225, 1.007, 14.409], [5.234, 4.624, 14.41], [5.087, 8.596, 16.124], [8.582, 9.005, 15.708], [1.318, 9.462, 17.954], [1.247, 1.624, 17.898], [6.277, 7.792, 14.86], [5.186, 1.856, 17.553], [3.356, 7.675, 15.576], [10.051, 0.231, 16.189], [10.64, 8.181, 15.143], [1.497, 5.724, 14.324]]}, "run_times": ["melt and quench of 2 cells with the learned potential PET-MAD, 64 runs (168 atoms): 2,176 to 6,065 s each on 4 vCPUs (AMD EPYC, Intel Xeon).", "r²SCAN relaxation in VASP, 128 runs (168 atoms): 936 to 8,833 s each on 16 vCPUs (AMD EPYC, Intel Xeon).", "HSE06 single point in VASP, 4 runs (168 atoms): 1,689 to 2,091 s each on 16 vCPUs (AMD EPYC)."]}